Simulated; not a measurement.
{"formula": "C14H8Li2O4", "space_group": "P2_1/c", "property": "refractive index and optical absorption", "method": {"name": "r²SCAN+rVV10 by independent particles, moved to HSE06's gap, without excitons, local fields, phonons or spin–orbit coupling", "program": "dft", "known_error": "In our tests on 54 crystals with direct gaps over 1.2 eV, it missed the refractive index measured below the gap by 3% on average, while Abbe numbers were about a quarter too high, and absorption near the edge was often only half the measured."}, "notes": ["Local fields, which are strong in a molecule or a molecular ion, would lower the index most along its bonds, and can halve the birefringence, though they hardly changed a carbonate's.", "The onsets share the error of HSE06's gap. In our tests on 150 semiconductors to which it gave 1 to 4 eV, HSE06 missed the measured gap by 0.3 eV on average, and was up to about 1 eV too narrow in ionic ones.", "Coordinates of k are in the reciprocal axes of the conventional cell.", "The remaining notes are on the crystal's structure and ground state.", "The gap in r²SCAN+rVV10 is typically 20 to 30% too narrow, by our tests."], "values": {"refractive_index_at_long_wavelengths": 1.9, "electronic_permittivity": 3.6, "refractive_index_at_589_nm": 2.0, "refractive_index_at_589_nm_by_polarisation": {"at 20° from c": 1.66, "along b": 1.9, "at 12° from a": 2.36}, "birefringence_at_long_wavelengths": 0.539, "birefringence_at_589_nm": 0.697, "abbe_number": 11, "onset_of_direct_absorption_at_1_per_μm_eV": 3.7, "onset_above_band_gap_eV": 0.13, "onset_of_direct_absorption_at_10_per_μm_eV": 3.71, "direct_absorption_at_589_nm_per_μm": 0, "efficiency_of_an_ideal_solar_cell_0.5_μm_thick_by_direct_absorption_percent": 0.5}, "structure": {"cell": {"a": 12.675, "b": 5.183, "c": 8.044, "beta": 98.77}, "sites": [["Li", "4e", 0.0103, 0.1095, 0.1515], ["H", "4e", 0.2284, 0.5936, 0.4264], ["H", "4e", 0.2566, 0.2007, 0.2049], ["H", "4e", 0.411, 0.6374, 0.3712], ["H", "4e", 0.4411, 0.1575, 0.1579], ["C", "4e", 0.1209, 0.6071, 0.1117], ["C", "4e", 0.2295, 0.5571, 0.0682], ["C", "4e", 0.2751, 0.74, 0.9737], ["C", "4e", 0.2908, 0.1549, 0.6312], ["C", "4e", 0.3794, 0.7152, 0.9451], ["C", "4e", 0.3959, 0.1774, 0.6043], ["C", "4e", 0.4435, 0.5089, 0.0124], ["O", "4e", 0.0782, 0.6788, 0.5666], ["O", "4e", 0.0785, 0.0571, 0.6971]], "relaxed_in": "r²SCAN+rVV10", "starting_structure": "a measured one from the Crystallography Open Database"}, "ground_state": {"method": "r²SCAN+rVV10", "program": "dft", "energy_above_hull_meV_per_atom": 144, "magnetic_order": "none"}, "notes_on_the_results": {"notes": ["Every transition is moved up by 0.64 eV, which makes the least direct gap 3.70 eV, as in HSE06. The band gap in HSE06 is 3.57 eV, and without phonons nothing is absorbed between the two.", "The transition across r²SCAN+rVV10's least direct gap, at a point near k = (0.5, 0.39, 0), is allowed: its Kane energy 2|p|²/m is 2.18 eV, as a mean over polarisations. That is summed over the 2 transitions within about 0.03 eV of the lowest.", "The polarisations' onsets lie close together: their spread, from where one reaches 1 per μm to where all do, is 0.06 eV.", "Up to 11 eV, the mean ε₂, smoothed, has peaks of 8.4 at 3.9 eV, 5.2 at 5.7 eV, 3.1 at 6.5 eV and 1.4 at 8.2 eV."]}, "run_times": {"this_property": ["HSE06 single point with band energies (56 atoms, 18 k-points, bands at 8 k-points): 59 s on 16 vCPUs (AMD EPYC).", "r²SCAN+rVV10 single point with independent-particle optics, 2 runs (56 atoms, 36 k-points): 27 s (1 k-point for the optics, 77 empty bands) and 8.4 min (130 empty bands) on 16 vCPUs (AMD EPYC).", "Together these used 2.6 vCPU-hours."]}}